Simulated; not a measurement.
{"formula": "C6H16Ag2Cl4N2", "space_group": "P2_1/c", "property": "surface energy and band edges", "of": {"face": "(0 0 1)", "termination": "Cl, with H at 0.26 Å beneath it as cut"}, "method": {"name": "r²SCAN+rVV10 on a slab, with HSE06 for the band edges that are marked so", "program": "dft", "known_error": "In our tests on ten faces, ionisation energies were on average 0.4 eV off in HSE06 and 0.8 in r²SCAN, and up to 1.1 and 1.7 too low (MgO), and seven faces' affinities 0.3 and 0.4 eV off on average, and up to 0.9 and 1.2; the surface energy is untested."}, "notes": ["Layers, chains or molecules can stay where the learned potential left them, with forces under the limit, so the outer atoms' moves are unsure.", "The cut breaks 3.4 Ag–Cl (2.61 Å) bonds per nm², for the two new faces together.", "The slab is bare and stoichiometric. A learned potential (PET-OMat) chose its cut and starting positions, from which r²SCAN+rVV10 relaxed it, with its middle held. A reconstruction may have been missed.", "The remaining notes are on the crystal's structure and ground state.", "r²SCAN+rVV10 puts Cu's and Ag's filled d levels too high, so such a compound's gap is typically 0.6 to 1.1 eV too narrow, and can close."], "values": {"surface_energy_J_per_m2": 0.25, "ionisation_energy_eV": 6.55, "electron_affinity_eV": 3.14, "ionisation_energy_hse06_eV": 7.24, "electron_affinity_hse06_eV": 2.76, "gap_at_face_eV": 3.41, "tensile_surface_stress_averaged_over_directions_N_per_m": 0.0, "outer_atoms_move_out_from_slab_middle_A": {"Cl": -0.01}}, "structure": {"cell": {"a": 7.626, "b": 7.679, "c": 12.455, "beta": 119.13}, "sites": [["Ag", "4e", 0.0181, 0.0416, 0.3902], ["C", "4e", 0.2584, 0.0682, 0.1151], ["C", "4e", 0.4175, 0.0068, 0.0847], ["C", "4e", 0.4661, 0.6573, 0.4283], ["N", "4e", 0.3198, 0.5947, 0.4666], ["H", "4e", 0.1504, 0.1535, 0.0427], ["H", "4e", 0.1798, 0.5422, 0.6275], ["H", "4e", 0.21, 0.5184, 0.3977], ["H", "4e", 0.2542, 0.7035, 0.4812], ["H", "4e", 0.3278, 0.1415, 0.2007], ["H", "4e", 0.3822, 0.7241, 0.3405], ["H", "4e", 0.4351, 0.2509, 0.0026], ["H", "4e", 0.4795, 0.0843, 0.8455], ["Cl", "4e", 0.0516, 0.1971, 0.7751], ["Cl", "4e", 0.3112, 0.5619, 0.0946]], "relaxed_in": "r²SCAN+rVV10", "starting_structure": "a measured one from the Crystallography Open Database", "slab": {"atoms": 120, "thickness_A": 21.8, "surface_cell": {"a": 7.68, "b": 7.63, "gamma": 90.0}}}, "ground_state": {"method": "r²SCAN+rVV10", "program": "dft", "energy_above_hull_meV_per_atom": 81, "magnetic_order": "none"}, "notes_on_the_results": {"notes": ["The remaining notes are on the crystal's structure and ground state.", "Its volume ends 5% smaller than in the measured structure from which it began. The calculation leaves out thermal and zero-point expansion."]}, "run_times": {"this_property": ["The learned potential PET-OMat, first guess at the structure, which DFT may not use (60 atoms): 29 s on 4 vCPUs (AMD EPYC).", "The learned potential PET-OMat, screening and relaxations of candidate slabs, 4 runs: from 5.7 min (at most 128 atoms, 1 face) to 17 min (at most 128 atoms, 6 faces) on 16 vCPUs, summing to 46 min.", "r²SCAN+rVV10 relaxation in a fixed cell, 6 runs (cell with vacuum): from 37 s (120 atoms, 6 k-points, 7 steps) to 1.8 min (180 atoms, 6 k-points, 7 steps) on 16 vCPUs, summing to 8.3 min.", "r²SCAN+rVV10 single point, 12 runs: from 7 s (60 atoms, 3×3×3 k-mesh) to 64 s (120 atoms, 6 k-points, cell with vacuum) on 16 vCPUs, summing to 4.4 min.", "r²SCAN+rVV10 single point with band energies, 5 runs: from 6 s (60 atoms, 12 k-points, bands at 1 k-point) to 1.7 min (180 atoms, 6 k-points, bands at 14 k-points, cell with vacuum) on 16 vCPUs, summing to 4.0 min.", "HSE06 single point with band energies (60 atoms, 12 k-points, bands at 1 k-point): 18 s on 16 vCPUs (AMD EPYC).", "HSE06 single point, 3 runs (cell with vacuum): from 46 s to 49 s (both of those: 120 atoms, 2 k-points) on 16 vCPUs, summing to 2.4 min.", "Together these used 18 vCPU-hours.", "These runs were for 3 cuts of its faces together."]}}